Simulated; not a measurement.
{"property": "capture of carriers at a defect's level", "host": "monoclinic ZrO₂", "formula": "ZrO2", "space_group": "P2_1/c", "defect": "C on a site of O", "symbol": "C_O", "level": "(+2/+1)", "lies_on": "site 2 of O's 2 kinds (3 Zr at a mean 2.09 Å in the crystal)", "method": "Every value is calculated by DFT, and not measured, in our plane-wave PAW DFT code. Each is under its method's name: the screened hybrid HSE06; DD-r²SCAN, which is r²SCAN with a share of 1/ε∞ = 0.206 of unscreened exact exchange; the middle-range hybrid HISS; or plain r²SCAN, whose gap is too narrow. The cell has 144 sites, on r²SCAN's lattice, with one mean-value k-point and smooth cutoffs centred on 510 eV (HSE06 and HISS) and 540 eV (DD-r²SCAN and r²SCAN). Each charge's start came from a search of many sites, shapes and spins in r²SCAN and HSE06, on an earlier build. HSE06 relaxed those starts. To find two states that a downhill path joins, one charge's structure is then given the other charge and relaxed. Each method relaxed both states at those spins, and followed each along the line through the minima, with closed shells kept unpolarised. Lower electronic states were searched for at both minima's structures, and not at the other points. The points take a looser SCF tolerance than the default, which moved a test's energy by under 0.2 meV. Where the carrier leaves its orbital on the defect, the difference of the two curves is extended as a straight line. Levels have Kumagai and Oba's correction (Phys. Rev. B 89, 195205), and count from that method's own band edges. The ions beyond the cell are added, as a second vibration that a point charge displaces, to the relaxation energies, Huang–Rhys factors, light, barriers and cross-sections. Cross-sections follow Alkauskas, Yan and Van de Walle (Phys. Rev. B 90, 075202), on each method's anharmonic curves. All take HSE06's electron–phonon coupling with the bands within 26 meV of the edge, uncorrected for the cell's charge, and a point charge's Sommerfeld factor at HSE06's harmonic mean mass. That analysis is by our own code. There is no spin–orbit coupling, dispersion term, vibrational entropy or narrowing of the gap by vibrations.", "lab_check": {"result": "This kind missed most of the marks that were set before it was compared with measurements. Only its levels passed. The figures are HSE06's, mostly for Si, Ge and GaN, and no gate oxide or silicon nitride was checked.", "levels": "Passed in HSE06 and DD-r²SCAN, and missed in the other two. 55 of 57 were found, and missed by 0.13 eV on average (10% of the gap), and by up to 0.67. DD-r²SCAN's missed by 0.13, HISS's by 0.18 and r²SCAN's by 0.28. Differences within a host missed by 0.14 eV, which is 90% of their mean size, though those over 0.2 eV had the right sign in 93% of pairs. The only three in oxides (Ga₂O₃ and ZnO) were all about 0.4 eV too shallow (34 to 71% of their depth). HSE06's gaps of GaN and AlN are 8% too narrow, and the other hybrids' 5 to 16% too wide. Oxides' gaps may be further off.", "relaxation_energies": "Missed. 20 were too large by 0.17 eV on average (53% of the measured mean), as an offset and not a factor, and the other hybrids' were larger still. In GaN about 0.07 eV of that comes from how the measured ones are defined. Changes within a host were good to 28%, and those over 0.1 eV had the right sign in 96% of pairs. Ten phonon energies were 37% too low, largely as they leave out the ions beyond the cell.", "light": "Missed. All 16 energies were too low, by 0.45 eV on average (17%; DD-r²SCAN's missed by 12% and HISS's by 11%) and by up to 1.3 in ZnO, though changes over 0.2 eV within a host all had the right sign. Ten widths in GaN were within 11% on average, but their order was unreliable.", "cross_sections": "Missed badly. 30 of 44 got a value. The 16 that release under three times their relaxation energy were off by a median factor of 10, and by up to 10⁵. The other 14 were off by a median factor of about 6,000, and by up to 10¹⁰ or more, nearly all too low, as were all 7 at attractive centres.", "barriers": "Missed. The cross-sections' own had a value for only 11, which missed by 0.02 eV on average, or as much as their size. Of the 16 classical barriers on the curves, 8 were under 0.1 eV, and the rest were 0.12 to 2.3 eV. So a high barrier or a small cross-section here doesn't show that the real capture is slow."}, "known_error": "A random sample, of 69 levels of 25 defects, was repeated in HSE06 in a cell about twice as large, at one k-point. In gaps over 2 eV the levels moved by 0.3% of the gap on average, the relaxation energies by 1.5% of their mean and the barriers by 5% of theirs. In narrower gaps those were 1.3%, 7% and 27%, the last mostly in a few cases. Cross-sections typically moved under twofold, but at worst by over 10⁵ (in Ge). By the later, fuller set of those repeats, about one in nine distances between the minima, and one in seven Huang–Rhys factors, moved by 10% or more. Searching 26 crossings in all coordinates changed their barriers by about 20% of their mean, and lowered 5 by over 0.1 eV. In a small cell, VASP's HSE06 repeated 172 sums of the two relaxation energies to 0.3% of their mean in the wider gaps, and to 0.5% in the narrower. In one more it ended in another electronic state, and was 55% higher. A barrier that rests on an extended curve is rough. Searching 61 defects again, with three times the random moves, found a lower state at 7 of their 183 stable charges (4%).", "definitions": "Q is the mass-weighted distance along the straight line from the higher charge's minimum (x = 0) to the lower's (x = 1). A charge's relaxation energy is its energy at the other's structure above its own minimum. Its phonon energy is from the cell's curvature along Q about that minimum, and its Huang–Rhys factor counts the phonons in its relaxation. A barrier on the curves is the least classical energy at which the two states meet, with the carrier at its band's edge. Tunnelling or a crossing off the line can make a real activation energy far lower, and a repulsive centre's field adds to it. Marcus's is (released − λ)²/4λ, for the mean relaxation energy λ, where the two are within twofold. A capture is inverted if it releases more than the final charge's relaxation energy. Light's energies are vertical ones, between the level and that band's edge. They're given where they lie in the gap and both charges keep the carrier on the defect, and don't show that it glows. A width is at half height, for a Gaussian. It takes one vibration along the line for all those in the cell, and so is narrower than they would give wherever soft and stiff ones both take part. A cross-section is for direct capture by many phonons alone, into one final structure, and is the coefficient over √(3kT/m), with the density-of-states mass. It leaves out capture through excited or hydrogen-like states, other vibrations, Auger capture and light, so a real one can be far larger. The carrier is taken to be in its band, though many oxides trap holes by themselves. A host's atom between the sites, with an empty site beside it, has sometimes just swung aside by about 1 Å, with its bonds whole. A small v is a vacancy.", "notes_with_values_in_HSE06_unless_they_name_another_method": ["In this host HSE06 traps a hole with no defect, about 0.18 eV from its band's edge. So a defect binds one only by as much as its level is deeper than that."], "band_gap_eV": {"HSE06": 5.29, "DD-r²SCAN": 6.01, "HISS": 6.14, "r²SCAN": 4.15}, "level_above_valence_band_eV": {"HSE06": 2.76, "DD-r²SCAN": 3.18, "HISS": 3.4, "r²SCAN": 1.98}, "distance_between_the_minima_u½Å": {"HSE06": 2.15, "DD-r²SCAN": 2.09, "HISS": 2.09, "r²SCAN": 2.04}, "longest_move_of_an_atom_Å": {"HSE06": 0.13, "DD-r²SCAN": 0.12, "HISS": 0.12, "r²SCAN": 0.12}, "part_of_each_relaxation_energy_from_ions_beyond_the_cell_eV": 0.27, "states": [{"charge": 2, "net_spin_μB": 2, "structure_in_HSE06": "One C lies 0.85 Å from a 3-fold site of O, with 1 O at 1.30 Å and 3 Zr at 2.34 to 2.46 Å. Of the host's other atoms, these have drawn apart: Zr–O from 2.16 to 2.84 Å.", "relaxation_energy_eV": {"HSE06": 1.01, "DD-r²SCAN": 1.03, "HISS": 1.08, "r²SCAN": 0.93}, "phonon_energy_meV": {"HSE06": 36, "DD-r²SCAN": 38, "HISS": 39, "r²SCAN": 36}, "Huang_Rhys_factor": {"HSE06": 24.0, "DD-r²SCAN": 23.0, "HISS": 24.0, "r²SCAN": 21.0}}, {"charge": 1, "net_spin_μB": 1, "structure_in_HSE06": "One C lies 0.90 Å from a 3-fold site of O, with 1 O at 1.38 Å and 3 Zr at 2.28 to 2.50 Å.", "relaxation_energy_eV": {"HSE06": 0.97, "DD-r²SCAN": 0.98, "HISS": 1.04, "r²SCAN": 0.89}, "phonon_energy_meV": {"HSE06": 37, "DD-r²SCAN": 38, "HISS": 39, "r²SCAN": 36}, "Huang_Rhys_factor": {"HSE06": 22.0, "DD-r²SCAN": 22.0, "HISS": 23.0, "r²SCAN": 20.0}}], "electron_capture": {"reaction": "C_O(+2) + e⁻ → C_O(+1)", "centre": "attractive", "energy_released_eV": {"HSE06": 2.53, "DD-r²SCAN": 2.83, "HISS": 2.73, "r²SCAN": 2.17}, "Marcus's_barrier_eV": {"HSE06": 0.61, "DD-r²SCAN": 0.83, "HISS": 0.66, "r²SCAN": 0.44}, "emitted_light_eV": {"HSE06": 1.57, "DD-r²SCAN": 1.85, "HISS": 1.7, "r²SCAN": 1.28}, "its_width_at_0_K_eV": {"HSE06": 0.51, "DD-r²SCAN": 0.52, "HISS": 0.53, "r²SCAN": 0.49}, "absorbed_light_that_frees_the_carrier_eV": {"HSE06": 3.54, "DD-r²SCAN": 3.86, "HISS": 3.81, "r²SCAN": 3.1}, "doubts_on_the_cross_section": "An attractive centre often captures much faster through its hydrogen-like states.", "direct_multiphonon_cross_section_at_300_K_cm²": {"HSE06": 2.9e-20, "DD-r²SCAN": 2.7e-22, "HISS": 7.1e-21, "r²SCAN": 1.2e-18}, "its_range_among_the_hybrids_in_decades": 2.0, "in_HSE06": {"coupling_eV_per_u½Å": 0.011, "coupling_taken_at": "C_O(+1)", "Sommerfeld_factor_at_300_K": 19.0, "coefficient_at_300_K_cm³_per_s": 1.9e-13, "cross_section_cm²": {"150 K": 8e-21, "450 K": 1.6e-19}, "its_activation_energy_near_300_K_eV": 0.09}}, "hole_capture": {"reaction": "C_O(+1) + h⁺ → C_O(+2)", "centre": "repulsive", "energy_released_eV": {"HSE06": 2.76, "DD-r²SCAN": 3.18, "HISS": 3.4, "r²SCAN": 1.98}, "Marcus's_barrier_eV": {"HSE06": 0.79, "DD-r²SCAN": 1.17, "HISS": 1.3, "r²SCAN": 0.32}, "emitted_light_eV": {"HSE06": 1.75, "DD-r²SCAN": 2.15, "HISS": 2.32, "r²SCAN": 1.05}, "its_width_at_0_K_eV": {"HSE06": 0.53, "DD-r²SCAN": 0.54, "HISS": 0.56, "r²SCAN": 0.51}, "absorbed_light_that_frees_the_carrier_eV": {"HSE06": 3.72, "DD-r²SCAN": 4.16, "HISS": 4.44, "r²SCAN": 2.87}, "direct_multiphonon_cross_section_at_300_K_cm²": {"HSE06": "under 1e-24", "DD-r²SCAN": "under 1e-24", "HISS": "under 1e-24", "r²SCAN": 3.4e-21}, "in_HSE06": {"coupling_eV_per_u½Å": 0.0066, "coupling_taken_at": "C_O(+2)", "Sommerfeld_factor_at_300_K": 0.0033}}, "agreement_between_methods": {"the_level_lies": {"in the gap's upper half": "HSE06, DD-r²SCAN and HISS", "in the gap's lower half": "r²SCAN"}, "the_lower_barrier_on_the_curves_is": {"neither, within 0.05 eV or both too high": "HSE06", "the electron's": "DD-r²SCAN and HISS", "the hole's": "r²SCAN"}, "the_electron's_capture_is": {"inverted": "HSE06, DD-r²SCAN, HISS and r²SCAN"}, "the_hole's_capture_is": {"inverted": "HSE06, DD-r²SCAN, HISS and r²SCAN"}, "range_of_λ_among_the_hybrids_as_percent_of_its_mean": 7}, "atoms_in_HSE06": {"orbital_that_takes_the_carrier": "By Löwdin's projections at x = 0.5 and one k-point, which can make like atoms differ, it has 44% on C1 (mostly p), 15% on Zr1 (mostly d), 9% on O1 (mostly p) and 9% on Zr2 (mostly d), and 1% on the half of the atoms that is furthest from the defect.", "bonds_and_near_distances_that_change_most_Å_from_+2_to_+1": ["Zr2–C1 2.457 → 2.285", "Zr5–C1 3.207 → 3.097", "Zr2–O7 2.149 → 2.258", "Zr4–C1 3.204 → 3.096", "Zr6–O1 2.417 → 2.318", "Zr2–O6 2.166 → 2.245"], "columns": "atom | place at x = 0, in Å from the defect's middle | move to x = 1, in Å | moments at x = 0 and 1, in μB | Bader charges likewise", "nearest_atoms": ["C1 | 0.00 0.00 0.00 | -0.05 0.02 0.07 | 0.93 0.49 | 0.00 -0.46", "O1 | 0.38 -1.13 0.51 | 0.00 -0.08 -0.02 | 0.30 0.14 | -1.30 -1.28", "Zr1 | 2.30 -0.37 -0.24 | -0.12 0.02 0.02 | 0.17 0.03 | 2.63 2.59", "Zr2 | -0.97 2.23 0.34 | 0.05 -0.12 0.00 | 0.10 0.04 | 2.69 2.63", "Zr3 | -0.49 -0.05 -2.41 | 0.02 0.00 0.01 | 0.15 0.12 | 2.67 2.65", "O2 | -1.65 -1.60 -1.18 | 0.01 -0.01 -0.01 | 0.03 0.02 | -1.38 -1.37", "O3 | 1.28 -1.09 -1.99 | -0.01 0.01 -0.06 | 0.03 0.01 | -1.35 -1.35", "O4 | -1.94 1.16 -1.36 | -0.03 -0.01 -0.03 | 0.03 0.03 | -1.39 -1.39", "O5 | -0.18 1.56 2.23 | -0.01 0.04 0.05 | 0.04 0.04 | -1.33 -1.32", "Zr4 | -3.17 -0.41 -0.15 | 0.06 0.01 0.00 | 0.02 0.01 | 2.73 2.73", "Zr5 | -1.34 0.01 2.92 | 0.01 0.00 -0.03 | 0.01 0.01 | 2.75 2.73", "Zr6 | -1.05 -3.06 0.24 | 0.03 0.02 0.01 | 0.03 0.02 | 2.71 2.71", "O6 | -1.61 3.70 -1.11 | 0.01 -0.03 -0.01 | 0.00 0.00 | -1.38 -1.39", "O7 | -2.00 3.72 1.50 | 0.00 0.00 0.00 | 0.00 0.00 | -1.38 -1.38"]}, "curves_in_HSE06": {"columns": "x | Q in u½Å | the cell's energy in eV above its own minimum, of C_O(+2) | of C_O(+1). Brackets mark a point that the curve leaves out, as one charge's electrons are changing their state there or before it, and a dash one that wasn't obtained.", "points": ["-1.96 | -4.21 | 2.591 | –", "-1.42 | -3.06 | 1.393 | (3.647)", "-0.92 | -1.98 | 0.594 | 2.422", "-0.44 | -0.94 | 0.137 | 1.404", "0.00 | 0.00 | 0.000 | 0.697", "0.25 | 0.54 | 0.045 | 0.398", "0.50 | 1.07 | 0.182 | 0.180", "0.75 | 1.61 | 0.412 | 0.046", "1.00 | 2.15 | 0.738 | 0.000", "1.44 | 3.09 | 1.545 | 0.147", "1.89 | 4.05 | 2.672 | 0.610", "2.33 | 5.01 | 4.087 | 1.410", "2.79 | 5.99 | (5.414) | 2.610"]}, "host_crystal": {"primitive_cell_Å": ["5.1534 0.0000 -0.0098", "0.0000 5.2249 0.0000", "-0.8617 0.0000 5.2606"], "supercell_matrix": [[-1, -2, -1], [1, -2, 1], [-2, 1, 1]], "nearest_image_Å": 12.5, "means_over_directions_in_r²SCAN": {"optical_permittivity": 4.86, "static_permittivity": 20.1, "mean_longitudinal_optical_phonon_meV": 87}, "masses_of_one_band_and_valley_in_HSE06": {"electron": {"density_of_states": 3.1, "harmonic_mean": 1.4}, "hole": {"density_of_states": 3.3, "harmonic_mean": 2.6}}}, "notes_on_the_results": {"notes_with_values_in_HSE06_unless_they_name_another_method": ["This C_O(+2) lies 0.16 eV above the lowest that was found at that charge, and so is metastable. The level between the two charges' lowest states is at 2.92 eV from the valence band's edge.", "C_O(+2) is never the lowest charge (a negative U), by at least 0.11 eV: +3 and -2 are equal at 2.99 eV from the valence band's edge, though their lowest states and its own aren't all on one kind of site.", "C_O(+1) is never the lowest charge (a negative U), by at least 0.04 eV: +3 and -2 are equal at 2.99 eV from the valence band's edge, though their lowest states and its own aren't all on one kind of site."]}, "run_times": ["HSE06 relaxation and search for lower electronic states in our DFT code, 4 runs (144 atoms): 25 to 33 s each on one H100.", "HSE06 in our DFT code: both charges' relaxations, the points of both curves, and the searches for lower electronic states (144 atoms): 277 s on one H100.", "HSE06 relaxation of the perfect supercell, and band edges in the primitive cell, in our DFT code (144 atoms): 16 s on one H200.", "HSE06 electron–phonon couplings with the band edges in our DFT code (144 atoms): 164 s on one H100.", "DD-r²SCAN in our DFT code: both charges' relaxations, the points of both curves, and the searches for lower electronic states (144 atoms): 266 s on one H100.", "DD-r²SCAN relaxation of the perfect supercell, and band edges in the primitive cell, in our DFT code (144 atoms): 24 s on one H200.", "HISS in our DFT code: both charges' relaxations, the points of both curves, and the searches for lower electronic states (144 atoms): 281 s on one H100.", "HISS relaxation of the perfect supercell, and band edges in the primitive cell, in our DFT code (144 atoms): 33 s on one H200.", "r²SCAN in our DFT code: both charges' relaxations, the points of both curves, and the searches for lower electronic states (144 atoms): 1,080 s on 32 vCPUs (AMD EPYC 9755).", "r²SCAN relaxation of the perfect supercell, and band edges in the primitive cell, in our DFT code (144 atoms): 12 s on 32 vCPUs (AMD EPYC)."]}